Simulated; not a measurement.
{"formula": "C16H23NO8", "space_group": "P1", "property": "spin–orbit splittings at the band edges", "method": {"name": "r²SCAN with spin–orbit coupling", "program": "dft", "known_error": "In our tests on 11 semiconductors with no atom heavier than tellurium, r²SCAN's split-off energies were typically 5% under the measured ones (in Carrier and Wei, arXiv:cond-mat/0403409), while its gaps are usually too narrow, and its spin splittings have had only one test against measurement (Sakano et al., arXiv:1205.3005)."}, "notes": ["The bands, and so the gap, were made self-consistent with spin–orbit coupling, with no atom moved.", "Coordinates of k are in the reciprocal axes of the conventional cell.", "The remaining notes are on the crystal's structure and ground state.", "In a crystal of molecules, the gap in r²SCAN+rVV10 was typically 35 to 45% narrower than by G₀W₀ in our tests."], "caution": "The crystal's structure or ground state is in some doubt; see the notes after the results.", "values": {"r²SCAN_gap_without_the_coupling_eV": 2.71, "r²SCAN_gap_with_the_coupling_eV": 2.71, "valence_top_at": "near k = (0.17, 0.08, −0.25)", "conduction_bottom_at": "zone-boundary point k = (0.5, 0, 0.5)", "valence_spin_splitting_meV": 1, "conduction_spin_splitting_meV": 0, "conduction_spin_splitting_coefficient_α_eV_Å": "under 0.05"}, "structure": {"cell": {"a": 5.34, "b": 8.206, "c": 9.624, "alpha": 80.87, "beta": 85.3, "gamma": 76.67}, "sites": [["C", "1a", 0, 0, 0], ["C", "1a", 0.0121, 0.1674, 0.0446], ["C", "1a", 0.0439, 0.4298, 0.4235], ["C", "1a", 0.1812, 0.0886, 0.7601], ["C", "1a", 0.195, 0.2581, 0.8019], ["C", "1a", 0.2268, 0.24, 0.9601], ["C", "1a", 0.3854, 0.7144, 0.6486], ["C", "1a", 0.468, 0.7443, 0.3328], ["C", "1a", 0.4738, 0.8711, 0.4268], ["C", "1a", 0.4957, 0.6329, 0.7866], ["C", "1a", 0.6391, 0.724, 0.2252], ["C", "1a", 0.6586, 0.9848, 0.3687], ["C", "1a", 0.7315, 0.0667, 0.4844], ["C", "1a", 0.837, 0.3356, 0.4712], ["C", "1a", 0.8522, 0.8173, 0.192], ["C", "1a", 0.9636, 0.0183, 0.8432], ["H", "1a", 0.0352, 0.7287, 0.1734], ["H", "1a", 0.0411, 0.1498, 0.1577], ["H", "1a", 0.0182, 0.3524, 0.7731], ["H", "1a", 0.098, 0.4253, 0.3121], ["H", "1a", 0.1556, 0.0999, 0.647], ["H", "1a", 0.1794, 0.9059, 0.0262], ["H", "1a", 0.216, 0.3693, 0.4823], ["H", "1a", 0.2299, 0.3617, 0.9913], ["H", "1a", 0.2788, 0.9474, 0.4405], ["H", "1a", 0.3272, 0.667, 0.3581], ["H", "1a", 0.3655, -0.0015, 0.7813], ["H", "1a", 0.3538, 0.3051, 0.7427], ["H", "1a", 0.3419, 0.6355, 0.8684], ["H", "1a", 0.4127, 0.1551, 0.9866], ["H", "1a", 0.5634, 0.0815, 0.2855], ["H", "1a", 0.5599, 0.1342, 0.5376], ["H", "1a", 0.6449, 0.6921, 0.8126], ["H", "1a", 0.5849, 0.5008, 0.778], ["H", "1a", 0.7782, 0.1059, 0.8195], ["H", "1a", 0.8442, 0.9703, 0.56], ["H", "1a", 0.8256, 0.2555, 0.0261], ["H", "1a", 0.9547, 0.896, 0.8147], ["H", "1a", 0.9819, 0.559, 0.4463], ["O", "1a", 0.1696, 0.7222, 0.6145], ["O", "1a", 0.4555, 0.5258, 0.1494], ["O", "1a", 0.5604, 0.782, 0.5625], ["O", "1a", 0.6462, 0.3856, 0.543], ["O", "1a", 0.7874, 0.9351, 0.0726], ["O", "1a", 0.8198, 0.5679, 0.0509], ["O", "1a", 0.8906, 0.8889, 0.3107], ["O", "1a", 0.8914, 0.1828, 0.4263], ["N", "1a", 0.6367, 0.597, 0.1357]], "relaxed_in": "r²SCAN+rVV10", "starting_structure": "a measured one from the Crystallography Open Database"}, "ground_state": {"method": "r²SCAN+rVV10", "program": "dft", "energy_above_hull_meV_per_atom": 260, "magnetic_order": "none"}, "notes_on_the_results": {"notes": ["Without the coupling, neither edge is a threefold level that lies clear of the other bands, so no split-off energy is given.", "Spins at the valence edge: the band's two branches lie within 1 meV of each other. The edge is a valley away from the k-points at which time reversal makes them meet, so it has no linear coefficient.", "Spins at the conduction edge: the band's two branches lie within 1 meV of each other. Near the zone-boundary point k = (0.5, 0, 0.5) they have no splitting that is linear in k, or one with a coefficient under 0.05 eV Å.", "The remaining notes are on the crystal's structure and ground state.", "The crystal's relaxation moved far from the starting structure.", "Its volume ends 6% smaller than in the measured structure from which it began. The calculation leaves out thermal and zero-point expansion."]}, "run_times": {"this_property": ["r²SCAN single point, 2 runs (48 atoms): 11 s (24 k-points) and 19 s (96 k-points) on 16 vCPUs (AMD EPYC).", "r²SCAN single point with band energies, 2 runs (48 atoms, 24 k-points): 21 s (bands at 78 k-points) and 31 s (bands at 114 k-points) on 16 vCPUs (AMD EPYC).", "r²SCAN+SOC single point with band energies (48 atoms, 24 k-points, with a search for the band edges over many further k-points): 1.9 min on 16 vCPUs (AMD EPYC).", "Together these used 52 vCPU-minutes."]}}